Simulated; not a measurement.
{"formula": "InGa3P4", "space_group": "P-43m", "property": "surface energy and band edges", "of": {"face": "(2 1 0)", "terminations": ["P, with InGa at 0.55 Å beneath it as cut", "P, with 2 Ga at 0.60 Å beneath it as cut"]}, "method": {"name": "r²SCAN on a slab, with HSE06 for the band edges that are marked so", "program": "dft", "known_error": "In our tests on ten faces, ionisation energies were on average 0.4 eV off in HSE06 and 0.8 in r²SCAN, and up to 1.1 and 1.7 too low (MgO), and seven faces' affinities 0.3 and 0.4 eV off on average, and up to 0.9 and 1.2; the surface energy is untested."}, "notes": ["The band edges are the crystal's own, and leave out the face's states in the gap, which either side may hold.", "The cut parts a slightly buckled plane of atoms, and a face that ends in the whole plane can have very different values.", "The cut breaks 7.2 Ga–P (2.38 Å) and 4.3 In–P (2.51 Å) bonds per nm², for the two new faces together.", "The slab's two sides differ, so its energy and stress are their means, and any pair of numbers is in the order of the terminations.", "The slab is bare and stoichiometric. A learned potential (PET-OMat) chose its cut and starting positions, from which r²SCAN relaxed it, with its middle held. A reconstruction may have been missed.", "The remaining notes are on the crystal's structure and ground state.", "The gap in r²SCAN is typically 20 to 30% too narrow, by our tests."], "caution": "Some of these results are doubtful; see the notes after them.", "values": {"mean_surface_energy_J_per_m2": 1.08, "ionisation_energy_eV": [5.0, 5.19], "electron_affinity_eV": [3.4, 3.59], "ionisation_energy_hse06_eV": [5.17, 5.39], "electron_affinity_hse06_eV": [3.13, 3.34], "empty_surface_states_below_conduction_bottom_eV": 0.38, "mean_tensile_surface_stress_averaged_over_directions_N_per_m": 2.0, "outer_atoms_move_out_from_slab_middle_A": [{"P": -0.27}, {"P": -0.34}]}, "structure": {"cell": {"a": 5.566}, "sites": [["In", "1a", 0, 0, 0], ["Ga", "3c", 0, 0.5, 0.5], ["P", "4e", 0.2602, 0.2602, 0.2602]], "relaxed_in": "r²SCAN", "starting_structure": "an ordered model of a disordered alloy, made by putting other elements into a structure from the Materials Project or the Crystallography Open Database and relaxing it with the learned potential PET-OMat", "slab": {"atoms": 64, "thickness_A": 19.9, "surface_cell": {"a": 5.57, "b": 12.45, "gamma": 90.0}}}, "ground_state": {"method": "r²SCAN", "program": "dft", "energy_above_hull_meV_per_atom": 25, "magnetic_order": "none"}, "notes_on_the_results": {"notes": ["Relaxing forms new P–P bonds of 2.29 Å.", "It moves In atoms by up to 1.3 Å, so the values are of a face that has rearranged, and may no longer end as it was cut.", "Another cut of this face gives 1.14 J/m².", "Another cut of this face, which the learned potential puts about as low or lower, wasn't calculated to the end or failed a check."]}, "run_times": {"this_property": ["The learned potential PET-OMat, first guess at the structure, which DFT may not use (8 atoms): 8 s on 4 vCPUs (AMD EPYC).", "The learned potential PET-OMat, screening and relaxations of candidate slabs, 3 runs (at most 128 atoms): from 50 s (1 face) to 3.3 min (9 faces) on 16 vCPUs (Intel Xeon), summing to 5.2 min.", "r²SCAN single point, 11 runs (cell with vacuum): from 19 s (40 atoms, 12 k-points) to 3.6 min (64 atoms, 50 k-points) on 16 vCPUs (AMD EPYC), summing to 12 min.", "r²SCAN single point, 11 runs: from 8 s (8 atoms, 80 k-points) to 77 s (8 atoms, 1,350 k-points) on 4 vCPUs (AMD EPYC), summing to 4.0 min.", "r²SCAN relaxation in a fixed cell, 8 runs (cell with vacuum): from 8 s (24 atoms, 9 k-points, 4 steps) to 2.5 min (128 atoms, 4 k-points, 8 steps) on 16 vCPUs (AMD EPYC), summing to 6.2 min.", "r²SCAN single point with band energies, 4 runs (cell with vacuum): from 23 s (32 atoms, 16 k-points, bands at 20 k-points) to 3.9 min (128 atoms, 4 k-points, bands at 12 k-points) on 16 vCPUs (AMD EPYC), summing to 6.9 min.", "r²SCAN single point with band energies (8 atoms, 54 k-points, bands at 1 k-point): 5 s on 4 vCPUs (AMD EPYC).", "HSE06 single point with band energies (8 atoms, 54 k-points, bands at 1 k-point): 12 s on 16 vCPUs (AMD EPYC).", "HSE06 single point, 3 runs (cell with vacuum): from 2.0 min (24 atoms, 9 k-points) to 3.7 min (40 atoms, 3 k-points) on 16 vCPUs (AMD EPYC), summing to 9.5 min.", "HSE06 single point (80 atoms, 2 k-points, cell with vacuum): 36 min on 32 vCPUs (AMD EPYC).", "Together these used 30 vCPU-hours.", "These runs were for 5 cuts of its faces together."]}}